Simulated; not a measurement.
{"film": "amorphous In–Zn oxide (In:Zn = 1:1)", "defect": "an oxygen vacancy", "method": "Plane-wave PAW DFT in VASP 6.6.1, with the potentials In_d, Ga_d_GW, Zn, O and H, at 450 eV, in a periodic amorphous cell of about 72 metal atoms, made self-consistent at the one k-point (¼, ¼, ¼). Each run begins with a rough one in PBEsol, which in a charged cell gives a BRMIX warning, as it starts from neutral atoms. Every run is a single point at a structure that r²SCAN relaxed in our DFT code, in a cell that a learned potential had quenched. A defect's structure is a minimum from a search about one site. It needn't be the lowest there, nor its charge the stable one. The cell has one defect for about 100 O, and a uniform background cancels any charge. Its O are matched to the perfect film's by the least movement, which also names any vacant site, and a distance from the defect is from the nearest of that site and its H. r²SCAN and LAK are meta-GGAs, and HSE06 is a screened hybrid. A hyperfine coupling, as ESR or ENDOR sees it, is between the cell's one unpaired electron and a nucleus, with the atoms at rest, scalar relativity and no spin–orbit coupling. It has an isotropic (Fermi contact) part and a dipolar one, and its principal values include both. The core's polarisation is included for O, and left out for the metals. The nuclear g-factors are 5.586 for ¹H, −0.758 for ¹⁷O, 1.231 for ¹¹⁵In, 1.344 for ⁶⁹Ga and 0.350 for ⁶⁷Zn, from PySCF's table. An atom's spin is that within its own sphere, so the atoms' spins add up to less than one, and H's small sphere holds only about 37% of a neutral H atom's. The spread is the share of the atoms over which the spin lies, by the participation ratio of their spins' sizes. The pattern's standard deviation is that in field of all the ESR lines together, resolved splittings included, from the couplings of all the cell's In, Ga and H, taken as those isotopes, over all directions, at a g of 2 and in a much greater field. It isn't one line's width, and where one nucleus gives most of it, ESR may see separate lines. In, Ga and Zn count as bonded to O within 2.65, 2.35 and 2.5 Å, and to H within 2.45, 2.2 and 2.25, and H to O within 1.3. Sites with no such form, which can be most of them, give no value. Two sites that lead to one form count once, and a quantity is over those that have it in all its methods.", "film's_making": "The film is modelled by 7 cubic, periodic and stoichiometric cells of 162 atoms, with no surface and no hydrogen of their own. A learned potential cooled each from a melt, at 10 K/ps from 1,900 to 700 K, at no pressure. 5 more of this film's cells were dropped for beginning to crystallise. r²SCAN relaxed the cells to zero pressure, though a cube keeps a shear stress of about 1 GPa, and aged them: it put a vacancy (neutral, and +2) or a proton at each O, or a hydride beside each metal atom, relaxed, undid that and relaxed again, and kept any form that was over 0.04 eV lower with no O–O or metal–metal bond. A wider search can still find lower ones. A sputtered or ALD film isn't made so, and its structure may differ.", "known_errors": "Such a form is almost never the stable one, and many sites have none. Of about 2,100, 99% lay over the mean of the two neighbouring charges in HSE06, and a neutral H atom by 1.7 to 3.2 eV. In eight small radicals in r²SCAN, each element's largest principal values were on average within 3% of those of PySCF with all electrons. In another, whose spin lies in a p orbital of O, r²SCAN's isotropic part there was 50% too large, and HSE06's 4%. At a Zn with spin in its d shell, the core's term that is left out can exceed the isotropic coupling. In six defects' cells in r²SCAN, four k-points moved the largest isotropic coupling by at most 3%, though in three the gap closed, so a larger cell, which wasn't tried, might not hold the electron so. LAK's and HSE06's values are at r²SCAN's structure, and would differ at their own. No second code has repeated a film.", "lab_check": "Against the largest principal values at ten nuclei, of interstitial Zn in ZnSe, H in CaF₂, muonium in MgO and the radicals ZnH, GaO and InO, HSE06's median miss was 5%, with eight within 30%, which passes our bars of 15% and three quarters. r²SCAN's was 5%, and LAK's 6%. But the only Ga and In among them, in GaO and InO, were 46 and 68% too small in HSE06, 30 and 44% in r²SCAN, and 10 and 12% in LAK. We found no measured coupling of a vacancy, or in a film.", "summary_of": "Hyperfine couplings", "density_g/cm³": 6.32, "cells": 7, "the standard deviation of the whole ESR pattern at charge +1, in mT": {"values": 17, "how_many_of_those_are_of_a_form_that": {"is shallow in r²SCAN, and may ionise in a larger cell": 14, "lies over another that a wider search found at its site": 1, "relaxes to another structure in HSE06": 1}, "mean": {"r²SCAN": 239.7, "LAK": 245.5, "HSE06": 264.1}, "standard_deviation": {"r²SCAN": 146.2, "LAK": 156.2, "HSE06": 159.9}, "least": {"r²SCAN": 18.0, "LAK": 13.5, "HSE06": 15.9}, "most": {"r²SCAN": 507.2, "LAK": 528.9, "HSE06": 549.4}}, "¹¹⁵In's isotropic coupling at the metal with the most spin at charge +1, in MHz": {"values": 14, "how_many_of_those_are_of_a_form_that": {"is shallow in r²SCAN, and may ionise in a larger cell": 12}, "mean": {"r²SCAN": 2711, "LAK": 2801, "HSE06": 2988}, "standard_deviation": {"r²SCAN": 1177, "LAK": 1264, "HSE06": 1281}, "least": {"r²SCAN": 1113, "LAK": 1072, "HSE06": 1242}, "most": {"r²SCAN": 4940, "LAK": 5151, "HSE06": 5351}, "mean_by_the_atom's_neighbours,_or_for_a_hydroxyl's_H_by_its_O's": {"4 O (10 values)": {"r²SCAN": 2931, "LAK": 3029, "HSE06": 3211}, "5 O (3 values)": {"r²SCAN": 2235, "LAK": 2300, "HSE06": 2522}}}}